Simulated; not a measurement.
{"formula": "Sr2MgBiP", "space_group": "Cmc2_1", "property": "Seebeck coefficient against doping and temperature", "of": {"carriers": "holes"}, "method": {"name": "Boltzmann equation at a constant relaxation time, on HSE06's bands with spin–orbit coupling, as our own script fitted them to its levels and r²SCAN's", "program": "The DFT code and BoltzTraP2 26.3.1", "known_error": "In our tests on 16 doped crystals with gaps under 1 eV in r²SCAN, it missed 66 measured coefficients by 20 μV/K in the median, and nine in ten by under 70. Our checks add no k-points between the lines that a note describes, so a value can occasionally be off by several times what they show, above all where many bands cross near an edge, as in a supercell."}, "notes": ["Each mass is that of one parabolic band with as many holes and the same conductivity or Seebeck coefficient.", "The values without an axis are for grains of all orientations side by side.", "While one sign of carrier conducts, the coefficient depends on how the relaxation time changes with energy, and not on its length. The second set of values has scattering in proportion to the density of states, which in doped crystals missed measurements by more, nearly always falling short, and sometimes had the wrong sign.", "Doping only moves the Fermi level in the static crystal's bands, which is crude at 10²¹ per cm³. Phonon drag and polarons are left out, and whether the crystal can be so doped or so heated isn't calculated.", "The remaining notes are on the crystal's structure and ground state.", "Without spin–orbit coupling, the gap in r²SCAN+rVV10 of a compound of Pb, Bi or Po can be far wider than the real one, as it is in PbTe and Bi₂Te₃.", "With spin–orbit coupling a gap in r²SCAN+rVV10 is usually too narrow, so it needn't be nearer the real one than the gap without."], "caution": "Some of these results are doubtful; see the notes after them.", "values": {"net_doping_per_cm3": [1e+18, 1e+19, 1e+20, 1e+21], "seebeck_coefficient_microvolt_per_K": {"300 K": [329, 155, 60, null], "600 K": [446, 258, 121, null], "900 K": [516, 335, 174, 71]}, "seebeck_coefficient_with_scattering_by_density_of_states_microvolt_per_K": {"300 K": [261, 90, 11, null], "600 K": [360, 171, 39, null], "900 K": [418, 233, 74, -1]}, "seebeck_coefficient_by_axis_microvolt_per_K": {"a": {"300 K": [332, 155, 52, null], "600 K": [440, 250, 108, null], "900 K": [501, 322, 161, 82]}, "b": {"300 K": [331, 160, 71, null], "600 K": [459, 272, 135, null], "900 K": [535, 349, 182, 48]}, "c": {"300 K": [319, 150, 72, null], "600 K": [452, 267, 141, null], "900 K": [536, 355, 195, 71]}}, "conductivity_over_relaxation_time_1e18_per_ohm_m_s": {"300 K": [0.1, 0.9, 6.0, null], "600 K": [0.077, 0.73, 5.7, null], "900 K": [0.064, 0.61, 5.2, 33]}, "conductivity_over_relaxation_time_by_axis_1e18_per_ohm_m_s": {"a": {"300 K": [0.18, 1.6, 10, null], "600 K": [0.14, 1.3, 9.2, null], "900 K": [0.11, 1.0, 8.2, 48]}, "b": {"300 K": [0.063, 0.57, 4.3, null], "600 K": [0.051, 0.49, 4.3, null], "900 K": [0.045, 0.44, 4.0, 24]}, "c": {"300 K": [0.059, 0.5, 3.5, null], "600 K": [0.044, 0.42, 3.5, null], "900 K": [0.039, 0.37, 3.4, 27]}}, "undoped_seebeck_coefficient_microvolt_per_K": {"600 K": -15, "900 K": -52}, "undoped_seebeck_coefficient_with_scattering_by_density_of_states_microvolt_per_K": {"600 K": 186, "900 K": 38}, "undoped_seebeck_coefficient_by_axis_microvolt_per_K": {"a": {"600 K": -100, "900 K": -128}, "b": {"600 K": 213, "900 K": 141}, "c": {"600 K": 58, "900 K": 6}}, "undoped_conductivity_over_relaxation_time_1e18_per_ohm_m_s": {"600 K": 0.00028, "900 K": 0.011}, "undoped_conductivity_over_relaxation_time_by_axis_1e18_per_ohm_m_s": {"a": {"600 K": 0.00055, "900 K": 0.021}, "b": {"600 K": 0.00015, "900 K": 0.0063}, "c": {"600 K": 0.00015, "900 K": 0.0063}}, "undoped_carriers_of_each_sign_per_cm3": {"600 K": 1800000000000000.0, "900 K": 8.4e+16}, "fermi_level_below_the_valence_band_top_eV": {"300 K": [-0.03, 0.04, 0.19, null], "600 K": [-0.13, -0.01, 0.17, null], "900 K": [-0.27, -0.09, 0.13, 0.49]}, "conductivity_mass_in_electron_masses": {"300 K": [0.28, 0.31, 0.47, null], "600 K": [0.37, 0.38, 0.5, null], "900 K": [0.45, 0.46, 0.54, 0.86]}, "seebeck_mass_in_electron_masses": {"300 K": [0.28, 0.3, 0.44, null], "600 K": [0.35, 0.36, 0.49, null], "900 K": [0.44, 0.45, 0.55, 0.81]}, "highest_power_factor_over_relaxation_time_1e10_W_per_m_K2_s": {"300 K": 2.8, "600 K": 10, "900 K": 19}, "doping_at_that_power_factor_per_cm3": {"300 K": 3e+20, "600 K": 4e+20, "900 K": 4e+20}, "seebeck_coefficient_at_that_power_factor_microvolt_per_K": {"300 K": 45, "600 K": 79, "900 K": 108}, "with_a_coefficient_of_at_least_100_microvolt_per_K": {"highest_power_factor_over_relaxation_time_1e10_W_per_m_K2_s": {"300 K": 2.2, "600 K": 9.3}, "doping_at_that_power_factor_per_cm3": {"300 K": 2e+19, "600 K": 2e+20}, "seebeck_coefficient_at_that_power_factor_microvolt_per_K": {"300 K": 128, "600 K": 101}}, "gap_of_these_bands_eV": 0.95}, "structure": {"cell": {"a": 4.61, "b": 17.966, "c": 7.291}, "sites": [["Sr", "4a", 0, 0.0229, 0], ["Sr", "4a", 0, 0.1892, 0.281], ["Mg", "4a", 0, 0.4083, 0.1446], ["Bi", "4a", 0, 0.1749, 0.7556], ["P", "4a", 0, 0.4453, 0.7905]], "relaxed_in": "r²SCAN+rVV10", "starting_structure": "a calculated one from the Open Quantum Materials Database"}, "ground_state": {"method": "r²SCAN+rVV10", "program": "dft", "energy_above_hull_meV_per_atom": 68, "magnetic_order": "none"}, "notes_on_the_results": {"notes": ["The bands are r²SCAN's, corrected by a fit to HSE06's own levels at 42 k-points. Near the edges the fit misses a point that is left out of it by about 3 meV, on average.", "The bands have a gap of 0.95 eV, against a gap of 0.79 eV in r²SCAN with spin–orbit coupling.", "Within 0.3 eV of their top, the valence bands have maxima at Γ (one valley) and at Γ (one valley, 0.22 eV lower).", "The sums count the calculated bands' states within 1.2 eV of the band edges, with BoltzTraP2's limit on the Fermi function's argument (fd._FD_XMAX) set to 60. For the second set, our script finds the mean squared velocity at each energy in bins of 0.005 meV, on up to eight randomly shifted k-meshes.", "BoltzTraP2 interpolated the bands from 297 k-points that symmetry leaves distinct, and misses further points near the edges by about 1 meV. The crystal's lattice planes lie up to 9.0 Å apart, so each k-point near a band edge was put on a line of 16 across the zone, at right angles to those planes. As a check, the sums were repeated with lines of half as many, and with a Fourier series that is smoother from one line to the next, each time with other random shifts. That changes the given tables of Seebeck coefficients and conductivities by 2% or less, with a coefficient's size taken as at least 86 μV/K and at most 500.", "The undoped crystal's own electrons and holes change the coefficient by 10 μV/K or more up to 10¹⁸ per cm³ at 900 K, and the second set's often at heavier doping and lower temperature too. Those values hang on the gap, and on giving electrons and holes the same relaxation time.", "The undoped values hang on the gap, and the coefficient above all on the assumption that electrons and holes have the same relaxation time. At 600 and 900 K the two sets disagree even in its sign, so the bands alone don't settle it. At 600 and 900 K they hold only for a perfect crystal, since a real one's defects can outnumber so few carriers. At 300 K so few carriers cross the gap that they aren't given.", "A null Seebeck coefficient at one doping is where the Fermi level would lie over 0.5 eV beyond the gap, which wasn't calculated.", "The highest power factor is sought among the dopings of 10¹⁷ to 10²¹ per cm³ that give the coefficient the carriers' own sign, and leave the Fermi level within 0.5 eV of the gap. At 300 and 600 K its coefficient is under 100 μV/K in size, so the carriers' own conduction of heat would leave a poor thermoelectric."]}, "run_times": {"this_property": ["r²SCAN single point, 2 runs (10 atoms): 16 s (36 k-points) and 55 s (160 k-points) on 4 vCPUs (Intel Xeon).", "r²SCAN single point with band energies, 3 runs (10 atoms, 36 k-points): from 21 s (bands at 8 k-points) to 53 s (bands at 62 k-points) on 4 vCPUs (Intel Xeon), summing to 1.9 min.", "r²SCAN+SOC single point with band energies, 5 runs (10 atoms, 36 k-points): from 16 s (bands at 4 k-points) to 77 s (bands at 62 k-points) on 16 vCPUs (Intel Xeon), summing to 3.0 min.", "Gaussian-process model of a hybrid's correction to the bands, 3 runs: 2 to 3 s each on 4 vCPUs (Intel Xeon), summing to 7 s.", "HSE06+SOC single point with band energies, 3 runs (10 atoms, 36 k-points, light settings): from 2.3 min (bands at 9 k-points) to 3.9 min (bands at 12 k-points) on 32 vCPUs (Intel Xeon), summing to 8.7 min.", "r²SCAN+SOC single point with band energies, 2 runs (10 atoms, 36 k-points): 66 s (bands at 98 k-points) and 79 s (bands at 99 k-points) on 16 vCPUs (Intel Xeon).", "BoltzTraP2, band interpolation and Boltzmann transport, 3 runs (10 atoms, 14 bands): from 16 s to 56 s (both of those: 297 irreducible k-points) on 4 vCPUs (AMD EPYC), summing to 1.9 min.", "BoltzTraP2, band interpolation and search for valleys (10 atoms, 14 bands, 106 irreducible k-points): 9 s on 4 vCPUs (AMD EPYC).", "Together these used 6.4 vCPU-hours."]}}